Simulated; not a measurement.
{"formula": "Hf2ON2", "space_group": "P1", "property": "refractive index and optical absorption", "method": {"name": "r²SCAN by independent particles, moved to HSE06's gap, without excitons, local fields, phonons or spin–orbit coupling", "program": "dft", "known_error": "In our tests on 54 crystals with direct gaps over 1.2 eV, it missed the refractive index measured below the gap by 3% on average, while Abbe numbers were about a quarter too high, and absorption near the edge was often only half the measured."}, "notes": ["The onsets share the error of HSE06's gap. In our tests on 150 semiconductors to which it gave 1 to 4 eV, HSE06 missed the measured gap by 0.3 eV on average, and was up to about 1 eV too narrow in ionic ones.", "The remaining notes are on the crystal's structure and ground state.", "The gap in r²SCAN is typically 20 to 30% too narrow, by our tests."], "caution": "The crystal's structure or ground state is in some doubt; see the notes after the results.", "values": {"refractive_index_at_long_wavelengths": 2.48, "electronic_permittivity": 6.14, "refractive_index_at_589_nm": 2.57, "refractive_index_at_589_nm_by_polarisation": {"at 47° from a": 2.54, "at 43° from b": 2.58, "at 35° from c": 2.6}, "birefringence_at_long_wavelengths": 0.043, "birefringence_at_589_nm": 0.053, "abbe_number": 20, "onset_of_direct_absorption_at_1_per_μm_eV": 3.7, "onset_above_band_gap_eV": 0.53, "onset_of_direct_absorption_at_10_per_μm_eV": 4.2, "direct_absorption_at_589_nm_per_μm": 0, "efficiency_of_an_ideal_solar_cell_0.5_μm_thick_by_direct_absorption_percent": 1.0}, "structure": {"cell": {"a": 8.696, "b": 8.695, "c": 8.701, "alpha": 109.56, "beta": 109.46, "gamma": 109.19}, "sites": [["Hf", "1a", 0, 0, 0], ["Hf", "1a", 0.0008, 0.4914, 0.4952], ["Hf", "1a", 0.0352, 0.7178, 0.2489], ["Hf", "1a", 0.2148, 0.1774, 0.4605], ["Hf", "1a", 0.245, 0.4578, 0.2204], ["Hf", "1a", 0.2533, 0.9574, 0.7152], ["Hf", "1a", 0.2864, 0.7607, 0.9667], ["Hf", "1a", 0.4645, 0.2104, 0.1856], ["Hf", "1a", 0.5008, 0.9369, 0.4367], ["Hf", "1a", 0.5074, 0.4354, 0.9271], ["Hf", "1a", 0.5362, 0.7186, 0.7429], ["Hf", "1a", 0.7152, 0.6783, 0.473], ["Hf", "1a", 0.74, 0.4653, 0.7131], ["Hf", "1a", 0.7601, 0.9779, 0.215], ["Hf", "1a", 0.7947, 0.2529, 0.9665], ["Hf", "1a", 0.9599, 0.2149, 0.6832], ["O", "1a", 0.0276, 0.5007, 0.771], ["O", "1a", 0.2183, 0.2021, 0.7306], ["O", "1a", 0.2302, 0.6878, 0.1609], ["O", "1a", 0.4872, 0.4762, 0.1755], ["O", "1a", 0.5146, 0.6919, 0.9967], ["O", "1a", 0.5175, 0.1945, 0.9502], ["O", "1a", 0.7722, 0.9303, 0.4576], ["O", "1a", 0.9795, 0.7493, 0.4805], ["N", "1a", 0.0168, 0.4604, 0.2546], ["N", "1a", 0.029, 0.2323, 0.9449], ["N", "1a", 0.2064, 0.9539, 0.9406], ["N", "1a", 0.269, 0.2428, 0.2661], ["N", "1a", 0.282, 0.7242, 0.7058], ["N", "1a", 0.2946, 0.9729, 0.4887], ["N", "1a", 0.4765, 0.4342, 0.6744], ["N", "1a", 0.4808, 0.7059, 0.4833], ["N", "1a", 0.5206, 0.0052, 0.2272], ["N", "1a", 0.7093, 0.1929, 0.6785], ["N", "1a", 0.7215, 0.4238, 0.4407], ["N", "1a", 0.7319, 0.0024, 0.9775], ["N", "1a", 0.7804, 0.51, 0.989], ["N", "1a", 0.7987, 0.7389, 0.7478], ["N", "1a", 0.9749, 0.919, 0.2021], ["N", "1a", 0.9899, 0.238, 0.4498]], "relaxed_in": "r²SCAN", "starting_structure": "a calculated one from the Materials Project"}, "ground_state": {"method": "r²SCAN", "program": "dft", "energy_above_hull_meV_per_atom": 5, "magnetic_order": "none"}, "notes_on_the_results": {"notes": ["Every transition is moved up by 0.74 eV, which makes the least direct gap 3.20 eV, as in HSE06. The band gap in HSE06 is 3.17 eV, and without phonons nothing is absorbed between the two.", "The transition across r²SCAN's least direct gap, at Γ, is weak: its Kane energy 2|p|²/m is 0.06 eV, as a mean over polarisations. The first transition at that point whose mean Kane energy is 1 eV or more lies 1.30 eV higher.", "Direct absorption that is under 1 per μm, but can still matter in a thick piece, begins at the least direct gap of 3.20 eV.", "Some polarisation reaches 1 per μm at 3.63 eV, and at 3.87 eV all of them do, a spread of 0.24 eV. The first polarisation lies at 40° from b and the last at 46° from a, 79° apart.", "Up to 10 eV, the mean ε₂, smoothed by 0.1 eV, has a peak of 7.2 at 5.4 eV.", "Sunlight (AM1.5G) offers 1.1 mA/cm² above the band gap of 3.17 eV, of which a film 500 nm thick on a mirror, with no reflection at its front, absorbs 0.4. With only the radiative loss of a perfect absorber with that gap, a film's efficiency would be 1.0%.", "The remaining notes are on the crystal's structure and ground state.", "The crystal lies 5 meV per atom above another structure of this formula, one from the Materials Project in space group P1 too but with its atoms arranged differently."]}, "run_times": {"this_property": ["HSE06 single point with band energies (40 atoms, 3×3×3 k-mesh, bands at 9 k-points): 7.5 min on 32 vCPUs (Intel Xeon).", "r²SCAN single point with independent-particle optics (40 atoms, 48 k-points, 464 bands, k·p interpolation between the k-points): 3.0 min on 16 vCPUs (AMD EPYC).", "r²SCAN single point with independent-particle optics (40 atoms, 48 k-points, 1 k-point for the optics, 135 empty bands): 2.5 min on 16 vCPUs (Intel Xeon).", "Together these used 5.4 vCPU-hours."]}}